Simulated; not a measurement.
{"formula": "Nb2O5", "space_group": "C2/m", "property": "Bader charges", "method": {"name": "r²SCAN, with Bader's analysis of the density", "program": "our DFT code", "known_error": "In our tests on over 100 crystals, our DFT code's and VASP's mean charges of an element differed by 0.01 e in the median, and by about 0.3 e at most, in perchlorates, where our DFT code's match a calculation with all the electrons."}, "notes": ["Sites are numbered by element in the order of the structure's list, and are given only where an element's atoms differ by 0.05 e or more.", "A Bader charge is not an oxidation state: in a salt it's usually smaller, and in an alloy it also counts how the atoms share the space.", "Our own script averages the atoms' charges, and gives any maximum of the density on a bond between two like atoms of a non-metal or metalloid to those atoms.", "The remaining notes are on the crystal's structure and ground state.", "The gap in r²SCAN is typically 20 to 30% too narrow, by our tests."], "structure": {"cell": {"a": 28.752, "b": 3.8, "c": 17.712, "beta": 125.08}, "sites": [["Nb", "4i", 0.0203, 0, 0.3707], ["Nb", "4i", 0.0613, 0, 0.1015], ["Nb", "4i", 0.0751, 0, 0.9024], ["Nb", "4i", 0.1122, 0, 0.6332], ["Nb", "4i", 0.1548, 0, 0.3714], ["Nb", "4i", 0.2079, 0, 0.9021], ["Nb", "4i", 0.2476, 0, 0.6325], ["Nb", "4i", 0.3417, 0, 0.8994], ["O", "4i", 0.015, 0, 0.9403], ["O", "4i", 0.0246, 0, 0.7828], ["O", "4i", 0.0522, 0, 0.6481], ["O", "4i", 0.0652, 0, 0.5004], ["O", "4i", 0.0919, 0, 0.3687], ["O", "4i", 0.102, 0, 0.2238], ["O", "4i", 0.1298, 0, 0.0742], ["O", "4i", 0.1447, 0, 0.9132], ["O", "4i", 0.1689, 0, 0.7802], ["O", "4i", 0.1875, 0, 0.6371], ["O", "4i", 0.2082, 0, 0.5012], ["O", "4i", 0.23, 0, 0.3581], ["O", "4i", 0.2734, 0, 0.0615], ["O", "4i", 0.2855, 0, 0.9148], ["O", "4i", 0.3041, 0, 0.7764], ["O", "4i", 0.3311, 0, 0.6404], ["O", "4i", 0.3764, 0, 0.3557], ["O", "4i", 0.4114, 0, 0.0551], ["O", "4i", 0.4255, 0, 0.9113], ["O", "4i", 0.4808, 0, 0.6472]], "relaxed_in": "r²SCAN", "starting_structure": "a calculated one from the Materials Project"}, "values": {"mean_charges_e": {"Nb": 2.88, "O": -1.15}, "charges_of_unlike_sites_e": {"Nb1": 2.94, "Nb2": 2.82, "Nb3": 2.83, "Nb4": 2.96, "Nb5": 2.89, "Nb6": 2.88, "Nb7": 2.89, "Nb8": 2.81, "O1": -1.22, "O2": -1.04, "O3": -1.13, "O4": -1.13, "O5": -1.08, "O6": -1.08, "O7": -1.29, "O8": -1.15, "O9": -1.07, "O10": -1.08, "O11": -1.14, "O12": -1.23, "O13": -1.22, "O14": -1.1, "O15": -1.11, "O16": -1.23, "O17": -1.13, "O18": -1.24, "O19": -1.24, "O20": -1.13}, "mean_basin_volumes_Å3": {"Nb": 9.5, "O": 15.4}}, "ground_state": {"method": "r²SCAN", "program": "our DFT code", "energy_above_hull_meV_per_atom": 0, "magnetic_order": "none"}, "notes_on_the_results": {"notes": ["The basins leave out 3% of the cell, where the density is under 0.001 electrons per bohr³."]}, "run_times": {"this_property": ["Our DFT code, r²SCAN single point with Bader charges (56 atoms, 80 k-points): 52 s on 16 vCPUs (AMD EPYC)."]}}